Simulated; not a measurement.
{"formula": "Ta2VO6", "space_group": "P4_2/mnm", "property": "core-level shift in X-ray photoemission", "of": {"line": "Ta 4f", "reference": "tantalum, in space group 229"}, "method": {"name": "r²SCAN without a U or spin–orbit coupling, with a core electron taken out of one atom in a supercell of 72 atoms, and the valence electrons relaxed (ΔSCF). Our own script subtracts the reference crystal's result", "program": "VASP 6.6.1, with our DFT code and pydefect 0.10.1 for a charged supercell's images", "known_error": "Our only tests on magnets were ten lines of Fe, Co, Ni, NiO, Co₃Sn₂S₂, CuBi₂O₄ and VN (to which r²SCAN gives moments), of which divalent Cu's lay 1.5 eV below the measured one, and the others from 0.7 below to 0.4 above, while in ionic oxides without moments most lines were about 1 eV too high."}, "notes": ["The hole leaves the supercell charged. The screening part includes a correction of +0.30 eV for its periodic images, with the electrons' permittivity of 7.0 to 8.1 that our DFT code gives in PBEsol+U.", "Counted from the valence band's top, as the known error's measurements of such crystals are too, a shift tells as much of that top as of the atom's charge. Counted from the Fermi level, as most spectra are, the line would lie higher by up to that top's real distance from the conduction band. The top is r²SCAN's, whose error differs between kinds of state, so a small shift between two crystals with unlike tops may be the functional's.", "A positive shift is a higher binding energy than the reference's. The initial-state part is from the level's depth in the ground state, and the screening part is positive where the hole is screened less well than in the reference. Satellites, vibrations and surfaces are left out.", "The level's depth is from the crystal's own cell, and the screening part from two runs of the supercell with the same settings, with the hole and without. There the hole's atom is a species of its own, and the others may have softer PAW files.", "The reference was calculated at its measured structure.", "The remaining notes are on the crystal's structure and ground state.", "In our tests on oxides, the gap in r²SCAN with a U missed measured ones by 0.5 eV on average, and was about as often too wide as too narrow.", "r²SCAN+U can choose the wrong magnetic order, or give one to a crystal that really has none."], "caution": "The crystal's structure or ground state is in some doubt; see the notes after the results.", "structure": {"cell": {"a": 4.778, "c": 9.149}, "sites": [["Ta", "4e", 0, 0, 0.3306], ["V", "2a", 0, 0, 0], ["O", "4f", 0.313, 0.313, 0], ["O", "8j", 0.2951, 0.2951, 0.3233]], "relaxed_in": "r²SCAN+U (U = 1 eV on V)", "starting_structure": "a measured one from the Crystallography Open Database"}, "values": {"binding_energy_from_the_valence_band_top_eV": 25.63, "binding_energy_shift_eV": 4.03, "initial_state_part_eV": 3.24, "screening_part_eV": 0.79, "counted_from": "the valence band's top", "reference_counted_from": "the Fermi level"}, "ground_state": {"method": "r²SCAN+U", "program": "our DFT code", "energy_above_hull_meV_per_atom": 0, "magnetic_order": "antiferromagnetic"}, "notes_on_the_results": {"notes": ["The spins were started in the crystal's antiferromagnetic order, but without its U. The reference, tantalum, is calculated with no moments allowed, so any shift includes what the moments themselves do.", "The remaining notes are on the crystal's structure and ground state.", "Its volume ends 5% larger than in the measured structure from which it began, which is beyond the usual error.", "The lowest calculated mixture of competing phases rests on the fitted energy of V, with which that metal's compounds are usually off by 0.1 eV for each of its atoms, and seldom by over 0.3. Alloys and other metal-rich compounds of V are left out in r²SCAN+U, and one of them might lower the mixture."]}, "run_times": {"this_property": ["Our DFT code, PBEsol+U DFPT permittivity and Born charges with their ground state (36 atoms, 72 k-points, further k-points of its own for the field's response, spin-polarised): 2.4 min on 16 vCPUs (AMD EPYC).", "pydefect, image-charge correction: 2 s on 4 vCPUs (AMD EPYC).", "Its runs, timed or not, include those on its reference."]}}